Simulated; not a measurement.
{"formula": "TiO2", "space_group": "I4_1/amd", "property": "Raman spectrum", "method": {"name": "harmonic modes at Γ, from force constants, Born charges and Raman tensors by perturbation theory in r²SCAN, with Placzek's formula for a powder's areas at 532 nm and 300 K, off resonance", "program": "The DFT code, with our own scripts for the modes, their symmetries and their areas", "known_error": "In our tests on 40 insulators, half of 110 measured Raman lines were met within 1.4%, and nine in ten within 7%; the line of largest area was the one that is measured strongest in 8 of 10 crystals (whose spectra we took from memory), and no efficiency was set against a measured one."}, "notes": ["Strongest means of largest area. Widths aren't calculated, and a narrow line may stand taller.", "The remaining notes are on the crystal's structure and ground state.", "The gap in r²SCAN is typically 20 to 30% too narrow, by our tests."], "caution": "Some of these results are doubtful; see the notes after them.", "structure": {"origin_choice": 2, "cell": {"a": 3.778, "c": 9.584}, "sites": [["Ti", "4a", 0, 0.75, 0.125], ["O", "8e", 0, 0.25, 0.0823]], "relaxed_in": "r²SCAN", "starting_structure": "a measured one from the Crystallography Open Database"}, "values": {"lines_allowed_by_symmetry": 6, "strongest_line_cm-1": 137, "strongest_line_percent_of_area": 71, "strongest_line_efficiency_1e-9_per_cm_per_sr": 8300, "total_efficiency_1e-9_per_cm_per_sr": 12000, "lines": [{"frequency_cm-1": 137, "symmetry": "Eg", "area_percent_of_strongest": 100, "kinetic_energy_and_motion": "Ti 100%"}, {"frequency_cm-1": 184, "symmetry": "Eg", "area_percent_of_strongest": "<1", "kinetic_energy_and_motion": "O 100%"}, {"frequency_cm-1": 384, "symmetry": "B1g", "area_percent_of_strongest": 10, "kinetic_energy_and_motion": "Ti 98%"}, {"frequency_cm-1": 505, "symmetry": "B1g", "area_percent_of_strongest": 1, "kinetic_energy_and_motion": "O 98%"}, {"frequency_cm-1": 522, "symmetry": "A1g", "area_percent_of_strongest": 8, "kinetic_energy_and_motion": "O 100%"}, {"frequency_cm-1": 631, "symmetry": "Eg", "area_percent_of_strongest": 20, "kinetic_energy_and_motion": "O 100%; stretches Ti–O"}], "optical_modes_by_where_symmetry_allows_them": {"Raman": "A1g + 2B1g + 3Eg", "infrared": "A2u + 2Eu", "neither Raman nor infrared": "B2u"}, "mean_electronic_permittivity": 6.01}, "measured": ["The measured highest Raman-active phonon that isn't an LO mode is 639 cm⁻¹, by Raman spectroscopy, on a powder (Li et al., Nature Communications, 2023).", "A measured frequency includes anharmonicity, which a harmonic one leaves out, and a mode that the measurement doesn't see can lie higher.", "Measured: electronic permittivity 6.25 (anatase, single crystal, from square of refractive index).", "Measured: electronic permittivity 6.25 (anatase, at 600 nm)."], "ground_state": {"method": "r²SCAN", "program": "dft", "energy_above_hull_meV_per_atom": 0, "magnetic_order": "none"}, "notes_on_the_results": {"notes": ["This crystal's measured lines, matched by symmetry and order, are as quoted by Podelinska et al. (PMC11990375).", "With a least direct gap of only 2.87 eV in r²SCAN, the Raman strengths are rough, and in our test a gap of 1.2 eV gave ZnO the wrong strongest line. They grow fast as a gap narrows, so any error in the gap shows in them, and a laser of 2.33 eV that is near the real gap, or above it, gives other strengths, by resonance.", "A separate calculation of its harmonic spectrum, by frozen waves, found no imaginary mode at its own wavevectors."]}, "run_times": {"this_property": ["r²SCAN DFPT Γ-point phonons, permittivity and Born charges with their ground state (6 atoms, 200 k-points, 480-point k-mesh for the field's response in a reduced basis): 2.4 min on 4 vCPUs (AMD EPYC).", "r²SCAN DFPT Raman tensors and χ⁽²⁾ with their ground state (6 atoms, 6×6×6 k-mesh, 640-point k-mesh for the field's response in a reduced basis): 5.4 min on 16 vCPUs (AMD EPYC).", "Together these used 96 vCPU-minutes."]}}